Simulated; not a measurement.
{"film": "amorphous Ga–Zn oxide (Ga:Zn = 1:1)", "defect": "an oxygen vacancy", "method": "Plane-wave PAW DFT in VASP 6.6.1, with the potentials In_d, Ga_d_GW, Zn, O and H, at 450 eV, in a periodic amorphous cell of about 72 metal atoms, made self-consistent at the one k-point (¼, ¼, ¼). Each run begins with a rough one in PBEsol, which in a charged cell gives a BRMIX warning, as it starts from neutral atoms. Every run is a single point at a structure that r²SCAN relaxed in our DFT code, in a cell that a learned potential had quenched. A defect's structure is a minimum from a search about one site. It needn't be the lowest there, nor its charge the stable one. The cell has one defect for about 100 O, and a uniform background cancels any charge. Its O are matched to the perfect film's by the least movement, which also names any vacant site, and a distance from the defect is from the nearest of that site and its H. r²SCAN and LAK are meta-GGAs, and HSE06 is a screened hybrid. A quadrupole coupling, as NMR sees it, is C_Q = eQV_zz/h, where V_zz is the largest principal value in size of the electric field gradient at the nucleus, with the atoms at rest and no spin. η is that tensor's asymmetry, from 0 to 1, and near 1 the sign of C_Q means little. Q is 2.85783 for ²H, −25.58 for ¹⁷O, 772 for ¹¹⁵In, 107 for ⁷¹Ga and 122 for ⁶⁷Zn, in mb (Pyykkö, Mol. Phys. 116, 1328, 2018), the last good to 8%. The cores are frozen, so their polarisation is left out. The atoms described are any H, any hydroxyl's O, the nearest metal to any H on metal and, where electrons are trapped, the nearby metal or pair of metals whose spheres gain most s electrons in r²SCAN. Beside an H, those must also match the metals that hold the electrons in our DFT code. If that leaves no O or no metal, the most changed one is added, which is that within 4 Å whose 1s level the defect moves most, up or down. In, Ga and Zn count as bonded to O within 2.65, 2.35 and 2.5 Å, and to H within 2.45, 2.2 and 2.25, and H to O within 1.3.", "film's_making": "The film is modelled by 8 cubic, periodic and stoichiometric cells of 162 atoms, with no surface and no hydrogen of their own. A learned potential cooled each from a melt, at 10 K/ps from 1,900 to 700 K, at no pressure. r²SCAN relaxed the cells to zero pressure, though a cube keeps a shear stress of about 1 GPa, and aged them: it put a vacancy (neutral, and +2) or a proton at each O, or a hydride beside each metal atom, relaxed, undid that and relaxed again, and kept any form that was over 0.04 eV lower with no O–O or metal–metal bond. A wider search can still find lower ones. A sputtered or ALD film isn't made so, and its structure may differ.", "known_errors": "Against PySCF's r²SCAN with all electrons in 11 small molecules, the gradients at In, Ga and Zn were on average 10 to 12% too small with the usual potentials, and 2 to 4% with semicore ones, which free the next s and p shells. With either they were about 4% too small at O, and 3% too large at H. In four cells of amorphous InGaZnO₄, semicore potentials raised In's by 10%, Ga's by 9% and Zn's by 4%. No value here is corrected for that. In five defects' cells with the usual potentials, a cutoff of 600 eV or four k-points moved an element's in r²SCAN by under 1% on average. No larger cell was tried, and no second code has repeated a film.", "lab_check": "Against seven measured couplings of Zn, Ga and O in crystalline oxides and hydroxides, r²SCAN's median miss was 20%, which misses our bar of 15%, LAK's 20% and HSE06's 18%. r²SCAN's were 20 to 26% too small at three Ga, 43% at the one Zn, and up to 17% too large at three O. With semicore potentials, which we tried afterwards, its median miss was 18%. We found none at In or H, or in a film.", "series": "Quadrupole couplings: oxygen vacancies in amorphous Ga–Zn oxide (Ga:Zn = 1:1)", "cell": {"name": "cell 1, site 118", "atoms_with_no_defect": "Ga36 Zn36 O90", "side_Å": 12.61, "film's_density_g/cm³": 5.17}, "charge": "0", "metals_about_the_vacant_site_in_the_perfect_film": "Ga2Zn", "atoms_within_4_Å_of_the_defect_or_described_below,_by_their_numbers_in_this_cell,_xyz_in_Å": "the vacant site: 0.00 0.00 0.00; Zn 49: -0.74 1.18 -0.72; Ga 19: 0.34 0.52 1.45; Ga 33: -0.44 -2.51 -0.79; O 86: -1.49 -2.37 0.73; O 85: -0.27 -0.65 2.89; O 114: 2.21 0.75 1.86; O 152: -2.72 1.01 -0.81; O 96: -1.58 -1.65 -2.07; O 159: 1.36 -2.48 -1.32; O 95: -0.40 0.87 -2.97; O 145: 2.32 0.10 -2.17; O 146: -0.22 2.14 2.35; O 141: -0.68 3.19 -0.51; Zn 48: -3.18 -0.62 -1.70; Ga 26: 2.98 -1.55 -1.65; Ga 0: 1.17 0.10 -3.60; Zn 47: -2.18 -0.95 3.00; Ga 35: -0.61 3.59 1.29; Zn 54: -3.63 1.28 0.83; Ga 14: 3.43 1.79 0.95; O 116: 2.60 3.01 -0.32", "nuclei": [{"nucleus": "¹⁷O of atom 146", "is": "the most changed O within 4 Å", "neighbours_(and_how_many_O_each_metal_has)": "Ga at 1.84 Å (4 O), Ga at 1.86 Å (4 O), Ga at 1.94 Å (3 O)", "from_the_defect_Å": 3.18, "in_the_perfect_film": "Ga at 1.86 Å (4 O), Ga at 1.86 Å (4 O), Ga at 1.89 Å (4 O)", "moved_from_there_Å": 0.13, "in_the_perfect_film_in_r²SCAN": {"C_Q_MHz": 5.4, "η": 0.41}, "C_Q_MHz": {"r²SCAN": 5.07, "LAK": 4.68, "HSE06": 5.31}, "η": {"r²SCAN": 0.35, "LAK": 0.37, "HSE06": 0.34}}, {"nucleus": "⁷¹Ga of atom 19", "is": "a metal with a share of the trapped electrons", "neighbours": "O at 1.93, 1.94 and 1.95 Å; nearest metal Zn at 2.51 Å", "from_the_defect_Å": 1.57, "in_the_perfect_film": "O at 1.83, 1.86, 1.86 and 1.86 Å; nearest metal Zn at 2.90 Å", "moved_from_there_Å": 0.31, "s_electrons_gained_in_r²SCAN": 0.13, "in_the_perfect_film_in_r²SCAN": {"C_Q_MHz": 10.8, "η": 0.71}, "C_Q_MHz": {"r²SCAN": -23.4, "LAK": -24.5, "HSE06": -24.6}, "η": {"r²SCAN": 0.26, "LAK": 0.26, "HSE06": 0.27}}, {"nucleus": "⁶⁷Zn of atom 49", "is": "a metal with a share of the trapped electrons", "neighbours": "O at 1.99, 2.02 and 2.29 Å; nearest metal Ga at 2.51 Å", "from_the_defect_Å": 1.57, "in_the_perfect_film": "O at 1.93, 1.98, 1.98 and 2.03 Å; nearest metal Zn at 3.17 Å", "moved_from_there_Å": 0.47, "s_electrons_gained_in_r²SCAN": 0.07, "in_the_perfect_film_in_r²SCAN": {"C_Q_MHz": -10.9, "η": 0.64}, "C_Q_MHz": {"r²SCAN": 19.9, "LAK": 20.5, "HSE06": 20.5}, "η": {"r²SCAN": 0.59, "LAK": 0.63, "HSE06": 0.64}}], "other_atoms_within_4_Å": {"columns": "the atom (and its neighbours), its distance from the defect in Å, C_Q in MHz in the perfect film in r²SCAN, the same here in r²SCAN, LAK and HSE06, and η here in r²SCAN", "rows": ["Ga 33 (4 O) 2.67 12.7 -21.0 -21.3 -21.8 0.85", "O 86 (Ga2Zn) 2.89 5.67 5.60 5.32 5.74 0.41", "O 85 (Ga2Zn) 2.97 6.50 6.46 6.10 6.60 0.37", "O 114 (Ga2Zn) 2.99 6.06 5.95 5.55 6.11 0.58", "O 152 (Zn4) 3.01 1.71 1.56 1.50 1.59 0.32", "O 96 (Ga2Zn) 3.09 4.63 4.18 3.97 4.28 0.53", "O 159 (Ga3) 3.12 6.10 -6.38 -6.09 -6.57 0.97", "O 95 (Ga2Zn2, was Ga2Zn) 3.12 6.65 5.30 5.07 5.43 0.36", "O 145 (Ga2Zn) 3.18 5.86 5.65 5.23 5.84 0.24", "O 141 (GaZn2) 3.30 3.70 2.79 2.66 2.87 0.84", "Zn 48 (4 O) 3.66 11.0 13.1 13.3 13.3 0.47", "Ga 26 (4 O) 3.74 -15.3 -15.7 -15.7 -16.5 0.36", "Ga 0 (4 O) 3.79 12.6 12.5 12.4 13.0 0.54", "Zn 47 (4 O) 3.83 16.3 -19.3 -19.5 -20.0 0.99", "Ga 35 (4 O) 3.87 -18.0 -15.7 -15.7 -16.4 0.67", "Zn 54 (5 O) 3.94 -25.9 -26.3 -26.6 -27.8 0.51", "Ga 14 (4 O) 3.99 20.2 21.2 21.2 22.2 0.52", "O 116 (GaZn3) 4.00 -4.92 -4.55 -4.40 -4.66 0.21"]}, "run_times": ["r²SCAN ground state, with core levels and field gradients, in VASP, 2 runs (161 to 162 atoms): 482 to 800 s each on 16 vCPUs (AMD EPYC).", "LAK ground state, with core levels and field gradients, in VASP (161 atoms): 656 s on 16 vCPUs (AMD EPYC).", "HSE06 ground state, with core levels and field gradients, in VASP (161 atoms): 2,344 s on 16 vCPUs (AMD EPYC)."]}